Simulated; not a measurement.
{"formula": "Y6PtIn2", "space_group": "P-62m", "property": "a calculation that gave no result", "of": {"calculation": "magnetocrystalline anisotropy", "settings": {"functional": "r2SCAN", "self-consistent": false}}, "method": {"name": "magnetocrystalline anisotropy, for the crystal as relaxed in r²SCAN", "program": "dft"}, "notes": ["The remaining notes are on the crystal's structure and ground state.", "r²SCAN can give a metal moments that are too large, or that the real one lacks, and can choose the wrong order."], "structure": {"cell": {"a": 8.712, "c": 3.872}, "sites": [["Y", "3f", 0.4003, 0, 0], ["Y", "3g", 0.7556, 0, 0.5], ["Pt", "1a", 0, 0, 0], ["In", "2d", "1/3", "2/3", 0.5]], "relaxed_in": "r²SCAN", "starting_structure": "a calculated one from the Alexandria database"}, "ground_state": {"method": "r²SCAN", "program": "dft", "energy_above_hull_meV_per_atom": 14, "magnetic_order": "ferromagnetic"}, "notes_on_the_results": {"notes": ["The anisotropy is not settled, since the spins' response to spin–orbit coupling could not be solved."]}, "run_times": {"this_calculation": ["r²SCAN single point with force-theorem magnetic anisotropy, stopped by an error (9 atoms, 250 k-points, spin-polarised): 86 s on 16 vCPUs (Intel Xeon)."]}}